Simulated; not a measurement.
{"material": "amorphous Nb₂O₅", "defect": "N in place of O", "method": "These results are calculated by density functional theory, in the hybrid HSE06 unless a key names another functional. The film is modelled by 6 periodic cells, with no surface, which were chosen from 8 for a low energy and a wide gap. First the learned potential PET-MAD-S 1.6 quenched them from the melt at about 60 K/ps, with springs to keep hot anions from pairing. r²SCAN then aged each by keeping whichever of over 100 local disturbances lowered it, and r²SCAN+rVV10 relaxed it to zero stress. Plain r²SCAN then relaxed its atoms once more. Each site is a random O atom of a cell. The film only relaxes about the defect, and isn't melted or annealed with it, so an impurity that was there during growth may be bonded otherwise. Our plane-wave PAW DFT code relaxed each charge at fixed volume and spin, first in r²SCAN (500 eV) from distorted starts and from the neighbouring charges' structures, and then in HSE06 (450 eV) from the best of those, at Γ. Spin–orbit coupling and zero-point motion are left out. Charged cells have Kumagai and Oba's correction, and vertical levels that of Gake et al., both in our own code, with the film's dielectric constants from perturbation theory in r²SCAN, at Γ in one to three of its cells.", "known_error": "In our tests, mostly on vacancies, H and main-group guests in oxides and nitrides, a site's thermodynamic level in HSE06 moved by 0.05 eV in VASP at the same structures (root mean square), by 0.2 in a cell four times as large, and by 0.2 with 60% more starts, which moved a mean of six sites by 0.1. Most hardly moved, and a few by 1 eV or more. Those starts moved HSE06's vertical levels by 0.4 eV, and formation energies in both HSE06 and r²SCAN by 0.2, apart from two sites in Si₃N₄. Where we compared them, HSE06's gaps of such cells lay from about 1.5 eV under measured ones (SiO₂ and AlN) to about 1 over (Nb₂O₅), so whether a level near an edge is in a real film's gap isn't settled.", "check_against_measurements": "In HSE06, eleven vertical levels in amorphous oxides were 0.9 eV from measured absorption, photoemission and detrapping energies (root mean square), which misses our bar of 0.6, though an absorption also has the attraction that these leave out. The error in a change was 1.2 eV, against 2.1 for predicting none. HSE06's thermodynamic levels in two silicate glasses failed against redox potentials in melts: under 80% of pairs were in order, and changes were worse than predicting none. A melt compensates each charge and these cells don't, and the errors follow the defect's charge, by about 1 eV for each unit.", "warnings": ["Some of these results are doubtful; see the notes after them."], "definitions": "A level is the Fermi level at which two relaxed charges are equal in energy, whatever barrier lies between them. A vertical level keeps the atoms of its first charge, and has no attraction between electron and hole. Each method's edges are its own highest filled and lowest empty levels of the same cell with nothing added. They can be tail states, and they and the film's own traps can lie on the miscoordinated atoms that a fast quench leaves. U is the level at which a charge gains an electron less that at which it loses one. It is given only at sites where every carrier is on or beside the defect, so its mean needn't be the difference of the mean levels. A carrier counts as spread if under about half of it lies in a sphere of 15 atoms' volume. So small a cell can't hold a shallow, hydrogen-like state. A state with no unpaired electron is spin-restricted. Each method has its own state of each charge, which is the lowest that it found, except that one with a spread carrier has to be 0.7 eV lower to count, and one with a carrier trapped elsewhere 0.5 eV. Charges that weren't tried can be lower, as the film itself can trap further carriers. A bond is any contact within 0.45 Å of the covalent radii's sum that no third atom bridges at over 80°. Formation energies have the Fermi level at the method's own valence edge, and exchange atoms with N₂ molecules and O₂ molecules. They leave out what the glass itself gained, where undoing the defect shows a gain. An atom's spin or share is that in its Voronoi cell.", "charges_tried": ["+1", "0", "−1"], "site": "5 of 6", "place_angstrom": [3.43, 2.86, 3.23], "bonds_of_the_O_that_was_there_in_r2scan": "Nb at 1.81, Nb at 2.16 Å", "the_host_cells_atoms_by_number_of_bonds_in_r2scan": {"Nb": {"4": 1, "5": 11, "6": 17, "7": 1}, "O": {"1": 2, "2": 53, "3": 20}}, "structure_before_relaxing_made_from_the_r2scan_host": {"lattice_angstrom": [[11.765, 0.346, 0.463], [0.338, 11.772, 0.193], [0.458, 0.195, 11.737]], "positions_angstrom": {"Nb1": [0.79, 10.2, 6.24], "Nb2": [12.47, 1.19, 11.89], "Nb3": [1.49, 6.69, 4.78], "Nb4": [5.29, 5.58, -1.07], "Nb5": [4.36, 4.09, 1.73], "Nb6": [7.55, 4.98, 6.65], "Nb7": [2.2, 2.2, 2.09], "Nb8": [11.24, 4.15, 4.34], "Nb9": [8.35, 6.76, 0.3], "Nb10": [4.8, 3.25, 8.21], "Nb11": [9.08, 1.04, 11.5], "Nb12": [4.01, 11.77, 6.88], "Nb13": [5.08, 6.5, 4.51], "Nb14": [8.34, 4.84, 3.07], "Nb15": [8.82, 11.55, 6.56], "Nb16": [6.08, 11.18, 3.95], "Nb17": [5.52, 1.91, 11.16], "Nb18": [8.27, 1.8, 3.25], "Nb19": [3.33, 7.57, 1.54], "Nb20": [2.2, 5.88, 8.24], "Nb21": [0.61, 7.03, 11.44], "Nb22": [7.99, 2.19, 8.16], "Nb23": [2.38, 4.13, 10.76], "Nb24": [0.87, 10.51, 2.73], "Nb25": [4.65, 8.54, 8.69], "Nb26": [7.08, 8.17, 2.81], "Nb27": [10.36, 7.91, 3.52], "Nb28": [7.58, 8.54, 6.24], "Nb29": [1.49, 10.06, 9.87], "Nb30": [3.66, 10.77, 0.98], "O31": [5.0, 7.68, 2.79], "O32": [10.03, 5.67, 3.71], "O33": [2.4, 11.08, 11.59], "O34": [6.15, 8.44, 7.46], "O35": [8.79, 1.87, 9.79], "O36": [7.27, 10.56, 5.39], "O37": [6.18, 8.22, 4.78], "O38": [1.01, 4.97, 4.19], "O39": [5.41, 7.64, 10.11], "O40": [1.24, 6.86, 9.46], "O41": [8.56, 4.01, 7.96], "O42": [12.62, 10.05, 8.58], "O43": [7.14, 1.39, 11.82], "O44": [10.91, 3.61, 5.91], "O45": [2.01, 7.26, 0.27], "O46": [4.13, 2.13, 1.07], "O47": [5.83, 4.9, 9.09], "O48": [11.71, 11.99, 1.97], "O49": [2.35, 9.48, 2.19], "O50": [8.15, 4.3, 5.12], "O51": [5.01, 11.99, 11.35], "O52": [-0.39, 7.15, 4.54], "O53": [7.17, 3.37, 2.74], "O54": [10.77, 10.81, 6.53], "O55": [2.12, 0.3, 1.94], "O56": [8.61, 5.14, 1.19], "O57": [8.76, 0.69, 4.69], "O58": [9.37, 1.28, 7.24], "O59": [3.56, 5.47, 10.35], "O60": [3.63, 4.52, 7.63], "O61": [12.64, 12.24, 10.32], "O62": [10.8, 1.99, 11.67], "O63": [3.57, 7.28, 7.94], "O64": [3.97, 2.9, 10.03], "O65": [6.37, 3.26, 7.07], "O66": [7.06, 0.58, 7.3], "O67": [2.55, 4.09, 1.18], "O68": [3.44, 6.8, 5.23], "O69": [3.22, 9.37, 9.68], "O70": [2.2, 11.53, 6.79], "O71": [5.84, 5.68, 6.0], "O72": [1.29, 6.07, 6.66], "O73": [4.59, 11.41, 5.15], "O74": [4.83, 11.02, 2.43], "O75": [0.92, 5.17, 11.52], "O76": [8.89, 7.62, 2.11], "O77": [12.29, 9.37, 11.46], "O78": [0.57, 2.5, 2.91], "O79": [7.6, 6.19, 10.76], "O80": [6.26, 2.19, 9.37], "O81": [4.62, 9.24, 12.29], "O82": [9.64, 3.17, 3.31], "O83": [1.54, 4.19, 9.13], "O84": [4.03, 1.69, 7.37], "O85": [4.74, 5.02, 3.33], "O86": [11.38, 7.35, 1.97], "O87": [6.39, 1.06, 3.55], "O88": [2.25, 7.05, 3.0], "O89": [1.86, 2.34, 11.74], "O90": [4.37, 5.96, 0.87], "O91": [8.67, 0.84, 1.8], "O92": [1.03, 11.16, 4.41], "O93": [6.87, 7.86, 0.9], "O94": [7.15, 10.0, 2.79], "O95": [8.67, 8.35, 4.41], "O96": [5.46, 3.9, 0.05], "O97": [7.09, 6.17, 3.48], "O98": [10.44, 7.38, 11.3], "O99": [9.7, 11.16, 11.33], "O100": [4.34, -1.3, 7.75], "O101": [11.19, 9.64, 3.36], "O102": [1.41, 8.65, 5.49], "O103": [8.65, 9.69, 7.24], "O104": [8.22, 6.78, 6.69], "N105": [3.43, 2.86, 3.23]}}, "gap_in_hse06_ev": 4.34, "gap_in_r2scan_ev": 3.25, "levels": [{"charges": "+1/0", "above_valence_edge_in_hse06_ev": 3.63, "below_conduction_edge_in_hse06_ev": 0.7, "above_valence_edge_in_r2scan_ev": 2.72}, {"charges": "0/−1", "above_valence_edge_in_hse06_ev": 1.98, "below_conduction_edge_in_hse06_ev": 2.36, "above_valence_edge_in_r2scan_ev": 1.17}, {"charges": "+1/−1", "above_valence_edge_in_hse06_ev": 2.81, "below_conduction_edge_in_hse06_ev": 1.53, "above_valence_edge_in_r2scan_ev": 1.95}], "vertical_levels": [{"from_charge": "0", "to_charge": "+1", "above_valence_edge_in_hse06_ev": 0.72, "below_conduction_edge_in_hse06_ev": 3.62}, {"from_charge": "0", "to_charge": "−1", "above_valence_edge_in_hse06_ev": 3.3, "below_conduction_edge_in_hse06_ev": 1.04}, {"from_charge": "−1", "to_charge": "0", "above_valence_edge_in_hse06_ev": 0.3, "below_conduction_edge_in_hse06_ev": 4.03}], "u_by_charge_in_hse06_ev": {"0": -1.65}, "gained_by_the_glass_itself_in_hse06_ev": 0.5, "gained_by_the_glass_itself_in_r2scan_ev": 0.46, "states_in_hse06": [{"charge": "+1", "unpaired_electrons": 0, "carriers": "on or beside the defect", "lowest_of_the_charges_tried_at_fermi_levels": "below 2.81 eV", "formation_energy_in_hse06_ev": 1.51, "formation_energy_in_r2scan_ev": 2.31, "correction_included_in_hse06_ev": 0.03, "bonds_of_the_added_N": "O at 1.36, Nb at 1.88, Nb at 2.11 Å", "new_bonds_between_anions": ["O46–N105 at 1.36 Å"], "unpaired_electrons_tried_in_either_method": [0, 2], "starts": {"HSE06": 2, "r²SCAN": 19}, "largest_force_ev_per_angstrom": 0.031, "relaxed_positions_of_atoms_that_moved_over_0.15_angstrom": {"Nb1": [1.04, 10.23, 6.15], "Nb4": [5.09, 5.62, -1.14], "Nb5": [4.11, 4.14, 1.67], "Nb7": [2.31, 1.08, 3.26], "Nb8": [11.37, 4.01, 4.44], "Nb9": [8.29, 6.63, 0.36], "Nb12": [4.31, 11.73, 6.75], "Nb13": [5.05, 6.3, 4.51], "Nb14": [8.49, 5.0, 3.06], "Nb15": [9.2, 11.77, 6.63], "Nb16": [5.67, 11.4, 3.89], "Nb17": [5.58, 2.09, 11.14], "Nb22": [8.11, 2.24, 8.27], "Nb24": [0.65, 10.37, 2.59], "Nb26": [6.99, 8.09, 2.92], "Nb27": [10.32, 7.77, 3.59], "Nb28": [7.5, 8.39, 6.33], "Nb30": [3.44, 10.83, 0.85], "O31": [5.07, 7.6, 2.9], "O32": [10.21, 5.62, 3.76], "O33": [2.45, 11.02, 11.34], "O34": [6.31, 8.53, 7.71], "O35": [8.8, 2.05, 9.95], "O36": [5.72, 10.84, 5.67], "O37": [6.21, 8.01, 5.01], "O42": [12.7, 10.02, 8.44], "O43": [7.13, 1.54, 11.88], "O44": [10.96, 3.75, 6.04], "O46": [4.61, 2.22, 1.67], "O48": [11.5, 11.55, 1.69], "O49": [2.09, 9.43, 1.97], "O51": [4.93, 12.26, 11.6], "O53": [7.29, 3.46, 2.85], "O54": [11.03, 11.01, 6.48], "O55": [1.63, 0.28, 1.57], "O56": [8.62, 4.94, 1.15], "O57": [8.79, 0.84, 4.81], "O58": [9.63, 1.39, 7.5], "O59": [3.51, 5.49, 10.2], "O61": [12.48, 12.14, 10.35], "O65": [6.49, 3.23, 7.16], "O66": [7.34, 0.64, 7.34], "O67": [2.49, 4.15, 0.9], "O69": [3.12, 9.24, 9.68], "O70": [2.46, 11.42, 6.66], "O71": [5.85, 5.51, 5.98], "O73": [4.01, 12.36, 4.83], "O74": [4.2, 11.32, 2.6], "O76": [8.79, 7.06, 2.32], "O77": [12.18, 9.32, 11.31], "O78": [0.96, 2.27, 3.63], "O79": [7.41, 6.18, 10.96], "O81": [4.63, 9.35, 12.43], "O82": [9.78, 3.17, 3.38], "O84": [4.25, 1.58, 7.37], "O85": [4.47, 4.88, 3.38], "O86": [11.27, 7.47, 1.93], "O89": [1.74, 2.3, 11.24], "O92": [1.31, 11.23, 4.16], "O93": [7.08, 8.04, 1.03], "O94": [6.65, 9.97, 3.12], "O96": [5.2, 3.86, -0.02], "O97": [6.97, 6.06, 3.5], "O99": [9.55, 11.26, 11.36], "O101": [11.03, 9.58, 3.52], "O102": [1.52, 8.7, 5.34], "O103": [8.53, 9.93, 6.6], "N105": [3.5, 2.28, 2.45]}}, {"charge": "0", "unpaired_electrons": 1, "carriers": "on or beside the defect", "formation_energy_in_hse06_ev": 5.14, "formation_energy_in_r2scan_ev": 5.03, "bonds_of_the_added_N": "Nb at 1.86, Nb at 2.08 Å", "atoms_with_most_spin": [{"atom": "N105", "spin": 0.78}, {"atom": "O46", "spin": 0.1, "from_the_added_atom_angstrom": 2.3, "bonds": "Nb at 1.93, Nb at 1.94 Å"}], "other_minima": [{"uncorrected_energy_over_this_in_hse06_ev": 0.49, "unpaired_electrons": 1}], "unpaired_electrons_tried_in_either_method": [1], "starts": {"HSE06": 2, "r²SCAN": 22}, "largest_force_ev_per_angstrom": 0.06, "relaxed_positions_of_atoms_that_moved_over_0.15_angstrom": {"Nb1": [1.09, 10.19, 6.19], "Nb2": [12.32, 1.2, 11.69], "Nb4": [5.17, 5.57, -1.18], "Nb5": [4.13, 4.03, 1.68], "Nb6": [7.58, 4.89, 6.78], "Nb7": [2.21, 1.25, 3.51], "Nb8": [11.33, 4.11, 4.68], "Nb11": [8.96, 0.83, 11.52], "Nb12": [4.34, 11.71, 6.7], "Nb13": [5.13, 6.3, 4.5], "Nb14": [8.55, 5.02, 3.12], "Nb15": [9.31, 11.77, 6.53], "Nb16": [5.82, 11.38, 3.84], "Nb18": [8.32, 1.94, 3.28], "Nb24": [0.66, 10.48, 2.62], "Nb26": [7.08, 8.1, 2.97], "Nb28": [7.56, 8.37, 6.38], "Nb30": [3.47, 10.82, 0.92], "O31": [5.17, 7.65, 2.92], "O32": [10.25, 5.67, 3.83], "O34": [6.34, 8.57, 7.75], "O35": [8.66, 1.26, 9.69], "O36": [5.73, 10.82, 5.63], "O37": [6.28, 8.03, 5.04], "O41": [8.57, 3.88, 8.08], "O42": [12.93, 9.99, 8.48], "O43": [7.05, 1.25, 11.77], "O44": [10.9, 4.11, 6.29], "O46": [4.56, 2.18, 1.36], "O48": [11.64, 11.97, 1.83], "O49": [2.1, 9.51, 2.04], "O50": [8.3, 4.46, 5.24], "O51": [4.82, 12.16, 11.45], "O52": [-0.23, 7.23, 4.52], "O53": [7.34, 3.5, 2.95], "O54": [11.04, 10.86, 6.64], "O55": [1.96, 0.32, 1.89], "O56": [8.64, 4.97, 1.21], "O57": [8.96, 0.68, 4.63], "O58": [9.59, 1.45, 7.28], "O59": [3.56, 5.48, 10.17], "O61": [12.56, 12.12, 10.19], "O62": [10.63, 1.87, 11.47], "O66": [7.31, 0.6, 7.14], "O67": [2.54, 4.19, 0.85], "O69": [3.28, 9.33, 9.83], "O70": [2.48, 11.48, 6.57], "O71": [5.9, 5.52, 6.0], "O72": [1.42, 6.15, 6.66], "O73": [4.05, 12.29, 4.7], "O74": [4.65, 11.14, 2.39], "O76": [8.85, 7.12, 2.34], "O77": [12.24, 9.34, 11.32], "O78": [0.71, 2.18, 4.08], "O79": [7.48, 6.18, 10.94], "O82": [9.8, 3.23, 3.51], "O84": [4.25, 1.56, 7.33], "O85": [4.62, 4.93, 3.31], "O87": [6.53, 1.07, 3.61], "O89": [1.62, 2.34, 11.24], "O91": [8.63, 1.15, 1.75], "O92": [1.13, 11.2, 4.27], "O93": [7.11, 8.03, 1.05], "O94": [6.96, 9.98, 3.22], "O96": [5.24, 3.91, -0.08], "O99": [9.6, 10.94, 11.73], "O101": [11.02, 9.66, 3.39], "O102": [1.65, 8.69, 5.39], "O103": [8.54, 9.92, 6.61], "O104": [8.23, 6.73, 6.97], "N105": [3.07, 2.8, 2.97]}}, {"charge": "−1", "unpaired_electrons": 0, "lowest_of_the_charges_tried_at_fermi_levels": "above 2.81 eV", "formation_energy_in_hse06_ev": 7.12, "formation_energy_in_r2scan_ev": 6.2, "correction_included_in_hse06_ev": 0.01, "bonds_of_the_added_N": "Nb at 1.84, Nb at 1.88 Å", "unpaired_electrons_tried_in_either_method": [0, 2], "starts": {"HSE06": 2, "r²SCAN": 15}, "largest_force_ev_per_angstrom": 0.033, "relaxed_positions_of_atoms_that_moved_over_0.15_angstrom": {"Nb2": [12.27, 1.21, 11.82], "Nb4": [5.24, 5.46, -0.97], "Nb5": [4.42, 4.12, 1.9], "Nb7": [2.37, 2.09, 1.94], "Nb8": [11.4, 4.1, 4.34], "Nb9": [8.37, 6.56, 0.32], "Nb11": [8.86, 1.12, 11.5], "Nb14": [8.47, 5.03, 3.11], "Nb17": [5.31, 1.36, 10.83], "Nb18": [8.28, 1.96, 3.27], "O32": [10.17, 5.67, 3.83], "O34": [6.17, 8.59, 7.52], "O35": [8.63, 1.95, 9.78], "O42": [12.79, 10.16, 8.58], "O43": [6.9, 1.33, 11.74], "O44": [11.14, 3.48, 5.88], "O46": [3.59, 1.19, 0.54], "O47": [5.81, 4.69, 9.24], "O50": [8.27, 4.44, 5.17], "O51": [5.19, 11.38, 10.99], "O53": [7.21, 3.5, 2.97], "O55": [1.95, 0.2, 2.02], "O56": [8.6, 4.9, 1.2], "O61": [12.5, 12.18, 10.32], "O62": [10.64, 2.02, 11.58], "O64": [3.93, 2.74, 9.95], "O67": [2.72, 3.87, 1.04], "O68": [3.46, 6.95, 5.33], "O70": [2.2, 11.63, 6.57], "O76": [8.83, 7.1, 2.29], "O78": [0.85, 2.61, 2.93], "O80": [6.14, 1.9, 9.17], "O85": [4.49, 5.18, 3.44], "O88": [2.28, 7.2, 3.08], "O89": [1.65, 2.33, 11.65], "O91": [8.56, 1.09, 1.75], "O92": [0.87, 11.07, 4.34], "O93": [7.06, 7.85, 0.92], "O96": [5.42, 3.91, 0.27], "O98": [10.42, 7.23, 11.35], "O99": [9.5, 11.26, 11.37], "O100": [4.14, -1.31, 7.74], "N105": [3.92, 2.56, 2.82]}}], "notes_on_the_results": {"warnings": ["A later check found that this learned potential's quench tends to leave Nb₂O₅ too open. We haven't tested how that affects the defects."]}}